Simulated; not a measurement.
{"formula": "Bi2MnTe4", "space_group": "R-3m", "property": "the electronic and static permittivities, Born charges and optical vibrations at Γ", "method": {"name": "the dielectric response, starting from the crystal as relaxed in PBE+U (U = 3.9 eV on Mn)", "program": "our DFT code", "in_general": "Perturbation theory gives the electronic permittivity and, except in most magnets, the Born charges. Where it can't take the ground state's functional, another stands in. Harmonic vibrations give the ions' part. Against measurements, r²SCAN's electronic permittivity was typically 5% off (HSE06's 2%), at worst 31% high or 66% low, and the top frequency 3%. Across 120 crystals, r²SCAN's static permittivity was typically 4% off below 20, and 21% above. Our DFT code gives the electrons' response and force constants. A repeat uses VASP. Our own scripts take slopes where runs give only forces or Berry phases, impose symmetry and sum rules, find the modes, and apply Gonze and Lee's formulas."}, "structure": {"cell": {"a": 4.386, "c": 42.96}, "sites": [["Bi", "6c", 0, 0, 0.4201], ["Mn", "3a", 0, 0, 0], ["Te", "6c", 0, 0, 0.1269], ["Te", "6c", 0, 0, 0.2963]], "relaxed_in": "PBE+U (U = 3.9 eV on Mn)", "starting_structure": "a measured one from the Crystallography Open Database"}, "values": {"electronic_permittivity": null, "static_permittivity": null, "refractive_index": null, "birefringence": null, "lowest_optical_vibration_at_Γ_in_cm⁻¹": null, "highest_vibration_at_Γ_without_the_longitudinal_shift_in_cm⁻¹": null, "highest_vibration_at_Γ_with_the_longitudinal_shift_in_cm⁻¹": null}, "notes_on_the_results": {"notes": ["Permittivity: no result. This cell's response would need more memory than we allow."]}, "run_times": {"this_calculation": ["Our DFT code, PBE+U DFPT Γ-point phonons, permittivity and Born charges with their ground state (14 atoms, 49 k-points, 216-point k-mesh for the field's response in a reduced basis, spin-polarised): 22 min on 32 vCPUs (Intel Xeon).", "Our DFT code, PBE+U DFPT permittivity and Born charges with their ground state, out of memory (14 atoms, 256 k-points, spin-polarised): 55 min on 32 vCPUs (AMD EPYC).", "Together these used 41 vCPU-hours."]}}